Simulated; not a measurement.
{"material": "A free film of anatase (I4₁/amd) TiO2 with (101) faces, 4 layers of cations thick, in a 2×1 cell, at its crystal's own lattice, with 1 × (3 O replaced by 2 N) on each face of the cell", "series": ["A free film of anatase (I4₁/amd) TiO2 with (101) faces, 4 layers of cations thick, in a 2×1 cell, at its crystal's own lattice, with both faces ended alike. What changes is the ending."], "method": "Plane-wave PAW DFT in VASP 6.6.1, with static nuclei and a 600 eV cutoff, on a neutral periodic film of Ti16O26N4 with 14 Å of vacuum and a dipole correction. It was cut from the crystal's r²SCAN+rVV10 structure (indexed on a cell of 3.775, 3.775 and 9.530 Å at 90.0°, 90.0° and 90.0°), with a face of 7.549 × 5.462 Å at 69.8°. Energies are on a 1×3 k-mesh that is shifted off Γ. Levels are on a 2×2 one with Γ, which can miss a band's edge, and so are HSE06's energies, as differences from r²SCAN+rVV10's. One-shot HSE06 is HSE06's energy and levels on r²SCAN+rVV10's orbitals, without self-consistency. There is no vibrational energy, substrate or electrode. The learned potential PET-MAD, with an electrostatic term of ours, relaxed 801 arrangements of a face on 2 cuts of the crystal, with the inside held, and then 59 whole films. With its steps, r²SCAN+rVV10 relaxed 6 structures, and this is the lowest that keeps the phase. The others ended +0.20, +0.22, +0.30, +0.30 and +0.32 eV from it. No larger cell was searched, and no other phase unless the film fell into it. Its cations were cut only as they can be in the face's smallest cell. Every atom was free, with no symmetry. The other functionals' values are single points on that structure and on its crystal's. By our own marks, a film keeps its phase if at most a twentieth of its middle layers' bonds break, as few are new, and as vectors they lie within 0.35 Å of the crystal's on average. A bond that moves by over 1.2 Å counts as broken.", "known_errors": ["We have no measured energy for this sort of ending.", "The crystals' ionisation energies in HSE06, one-shot or self-consistent, against 9 from photoemission on oxides and GaN: 7% off on average (our mark is 10%), and 3 are too large in size; the changes between them are 71% off (mark 50%), and 24 of 27 go the right way. This missed our marks.", "A search with twice the effort, from another seed, found a lower form, by over 0.02 J/m², in 3 of 34 films with an ending or moved ions that keep their phase. The largest gain was 0.09 J/m², or 8% of their mean surface energy.", "The records give the forms so found, but a film with no such start may have missed as much.", "In PBEsol, Quantum ESPRESSO's energies for each area differ from VASP's by 1.1% on average, in 82 of our bare films.", "On average over the 83 of our bare TiO2 films that had both, one-shot HSE06 differs from self-consistent HSE06 by 1.2% in the energy for each area, -0.04 eV (-0.4%) in the ionisation energy and +0.40 eV (+10.1%) in the gap.", "All these functionals put the anatase, brookite and α-PbO₂-type crystals under rutile, but calorimetry has the first two 27 and 7 meV per cation over it (Ranade et al., 2002), so comparisons of TiO2's phases are biased against rutile."], "thickness_at_the_crystal's_density_nm": 1.4, "r²SCAN+rVV10_phase": "Of the 60 bonds that its middle has as cut, it has broken 0, and it has made 0 new. As vectors they lie 0.14 Å from the crystal's. The coordination there is 5.9. So it keeps its phase.", "energies": {"about": "The film's energy over that of its crystal and the gases, for the area of its two faces, so it's their mean. The cell takes up 4 NH3 and gives off 6 H2O, as free molecules at 0 K.", "surface_energy_J_per_m2": {"r²SCAN+rVV10": 2.974, "r²SCAN": 2.756, "PBEsol": 2.496, "LDA": 2.849, "one-shot HSE06": 2.519, "HSE06": 2.541, "spread_as_percent_of_the_main_value": 16}, "the_compound's_usual_phase": "rutile (P4₂/mnm)", "the_film's_energy_over_that_phase's_crystal_and_the_gases_meV_per_cation": {"r²SCAN+rVV10": 893.5, "r²SCAN": 789.6, "PBEsol": 690.1, "LDA": 824.1, "one-shot HSE06": 669.8, "HSE06": 675.5}, "its_own_crystal's_part_of_that_meV_per_cation": {"r²SCAN+rVV10": -4.3, "r²SCAN": -42.5, "PBEsol": -63.4, "LDA": -35.8, "one-shot HSE06": -90.5, "HSE06": -91.7}, "coverage": "2.58 × (3 O replaced by 2 N) per nm²", "energy_of_the_change_from_the_bare_film_eV": {"for": "each (3 O replaced by 2 N)", "r²SCAN+rVV10": 5.145, "r²SCAN": 5.047, "PBEsol": 4.617, "LDA": 4.992, "one-shot HSE06": 4.693, "HSE06": 4.719, "methods_agree_on_the_sign": "yes"}}, "r²SCAN+rVV10_stress": {"about": "The film's stress beyond its crystal's, as the mean of its two faces. It's positive where a face would shrink, and x is along the cell's first axis.", "surface_stress_N_per_m": {"xx": 2.58, "yy": 0.07, "xy": -0.09}}, "levels_eV": {"the_top's_vacuum_over_the_bottom's": {"r²SCAN+rVV10": 0.0, "r²SCAN": 0.0, "PBEsol": 0.0, "LDA": 0.0, "HSE06": 0.0}, "about_the_edges": "Against the vacuum beside each face. The film's own edges are its last filled and first empty levels, wherever in the film they lie. The crystal's edges are those of the bulk, placed by the mean potential at the middle layers' cations, so they leave out surface states and confinement.", "the_film's_own_edges": {"r²SCAN+rVV10": {"top": {"ionisation_energy": 6.34, "electron_affinity": 3.97}, "bottom": {"ionisation_energy": 6.34, "electron_affinity": 3.97}, "gap": 2.38}, "one-shot HSE06": {"top": {"ionisation_energy": 6.83, "electron_affinity": 3.16}, "bottom": {"ionisation_energy": 6.83, "electron_affinity": 3.16}, "gap": 3.67}, "HSE06": {"top": {"ionisation_energy": 6.85, "electron_affinity": 3.51}, "bottom": {"ionisation_energy": 6.85, "electron_affinity": 3.51}, "gap": 3.34}}, "the_crystal's_edges": {"r²SCAN+rVV10": {"top": {"ionisation_energy": 6.78, "electron_affinity": 4.24}, "bottom": {"ionisation_energy": 6.78, "electron_affinity": 4.24}, "gap": 2.54}, "one-shot HSE06": {"top": {"ionisation_energy": 7.48, "electron_affinity": 3.43}, "bottom": {"ionisation_energy": 7.48, "electron_affinity": 3.43}, "gap": 4.06}, "HSE06": {"top": {"ionisation_energy": 7.45, "electron_affinity": 3.79}, "bottom": {"ionisation_energy": 7.45, "electron_affinity": 3.78}, "gap": 3.66}}, "change_in_the_crystal's_ionisation_energy_from_the_bare_film_as_the_faces'_mean": {"r²SCAN+rVV10": -0.96, "one-shot HSE06": -0.96, "HSE06": -1.03, "methods_agree_on_the_sign": "yes"}}, "r²SCAN+rVV10_structure": {"about": "Coordinations are Hoppe's effective ones, with their weighted bond lengths. An anion's charge is Bader's, with its hydrogens'. A face's anions are those down to 1.2 Å under its outer layer of cations.", "space_group_within_0.05_A": "P-1", "its_cut_leaves_two_like_faces": true, "the_crystal": {"coordination": 6.0, "bond_A": 1.945, "bader_charge_e": 2.36, "anions": ["8 O on 3 cations at 1.95 Å, -1.18 e"]}, "layers_of_cations_from_the_top": {"coordination": [4.5, 5.9, 5.9, 4.5], "bond_A": [1.909, 1.95, 1.95, 1.909], "bader_charge_e": [2.18, 2.34, 2.34, 2.18]}, "spacings_between_them_A": [3.459, 3.53, 3.459], "their_changes_from_the_crystal's_percent": [-1.4, 0.6, -1.4], "each_face's_anions_and_any_foreign_ones_inside": {"top": ["2 N on 3 cations at 1.91 Å, -1.38 e", "1 O on 2 cations at 1.83 Å, -1.06 e", "4 O on 3 cations at 1.99 Å, -1.22 e"], "bottom": ["2 N on 3 cations at 1.91 Å, -1.38 e", "1 O on 2 cations at 1.83 Å, -1.06 e", "4 O on 3 cations at 1.99 Å, -1.22 e"]}, "cell_A": [[7.549, 0.0, 0.0], [1.887, 5.125, 0.0], [0.0, 0.0, 27.0]], "fractional_positions": {"O": "0.0244 0.8657 0.7404; 0.8851 0.4460 0.7215; 0.3853 0.4524 0.7202; 0.2046 0.1730 0.6896; 0.0718 0.7224 0.6527; 0.9753 0.1569 0.6092; 0.4380 0.1760 0.6066; 0.8181 0.7312 0.5779; 0.3175 0.7303 0.5758; 0.6407 0.4414 0.5564; 0.1365 0.4519 0.5517; 0.4984 0.0118 0.5229; 0.9976 0.0130 0.5216; 0.8923 0.4331 0.4784; 0.3916 0.4344 0.4771; 0.7534 0.9942 0.4483; 0.2491 0.0047 0.4436; 0.5724 0.7159 0.4242; 0.0718 0.7149 0.4221; 0.4519 0.2701 0.3934; 0.9146 0.2892 0.3908; 0.8182 0.7238 0.3473; 0.6853 0.2732 0.3104; 0.5045 0.9937 0.2798; 0.0048 0.0002 0.2785; 0.8656 0.5804 0.2596", "Ti": "0.1106 0.5476 0.7100; 0.6247 0.4968 0.7062; 0.9776 0.0846 0.6863; 0.4625 0.1203 0.6715; 0.5519 0.7933 0.5853; 0.0469 0.8141 0.5794; 0.9125 0.3661 0.5517; 0.4034 0.3837 0.5451; 0.4865 0.0624 0.4549; 0.9774 0.0800 0.4483; 0.8431 0.6320 0.4206; 0.3380 0.6528 0.4147; 0.4274 0.3258 0.3285; 0.9123 0.3616 0.3137; 0.2652 0.9494 0.2938; 0.7793 0.8986 0.2900", "N": "0.7056 0.1787 0.6786; 0.5579 0.7598 0.6579; 0.3319 0.6863 0.3421; 0.1843 0.2675 0.3214"}}, "run_times": ["a crystal's r²SCAN+rVV10 relaxation in VASP, with steps from PET-MAD, 2 runs (6 atoms): 218 to 370 s each on 8 vCPUs (AMD EPYC, Intel Xeon).", "a search of the faces with the learned potential PET-MAD, 7 runs (24 to 46 atoms): 86 to 343 s each on 16 vCPUs (AMD EPYC, Intel Xeon).", "a film's r²SCAN+rVV10 relaxation in VASP, with steps from PET-MAD, 7 runs (24 to 46 atoms): 481 to 919 s each on 16 vCPUs (AMD EPYC, Intel Xeon).", "relaxations with the learned potential PET-MAD, 3 runs (24 to 46 atoms): 19 to 30 s each on 8 vCPUs (AMD EPYC).", "a film's single points in VASP, in r²SCAN+rVV10, r²SCAN, PBEsol and the LDA, with Bader's charges by critic2, 2 runs (24 to 46 atoms): 494 to 1,095 s each on 16 vCPUs (Intel Xeon).", "a film's one-shot HSE06 single point in VASP, after one in r²SCAN+rVV10, 2 runs (24 to 46 atoms): 247 to 622 s each on 16 vCPUs (AMD EPYC).", "a film's HSE06 single point in VASP, after one in r²SCAN+rVV10 (46 atoms): 6,638 s on 32 vCPUs (Intel Xeon).", "a crystal's single points in VASP, in r²SCAN+rVV10, r²SCAN, PBEsol and the LDA, with Bader's charges by critic2, 4 runs (6 to 12 atoms): 102 to 302 s each on 8 vCPUs (AMD EPYC, Intel Xeon).", "a crystal's one-shot HSE06 single point in VASP, after one in r²SCAN+rVV10, 4 runs (6 to 12 atoms): 72 to 351 s each on 8 vCPUs (AMD EPYC, Intel Xeon).", "a crystal's HSE06 single point in VASP, after one in r²SCAN+rVV10, 2 runs (6 to 12 atoms): 1,979 to 2,179 s each on 32 vCPUs (AMD EPYC).", "a crystal's HSE06 single point in VASP, after one in r²SCAN+rVV10, 2 runs (6 atoms): 1,172 to 1,306 s each on 16 vCPUs (AMD EPYC).", "a film's HSE06 single point in VASP, after one in r²SCAN+rVV10 (24 atoms): 4,934 s on 16 vCPUs (AMD EPYC).", "a crystal's r²SCAN+rVV10 relaxation in VASP, with steps from PET-MAD, 2 runs (12 to 24 atoms): 394 to 976 s each on 16 vCPUs (AMD EPYC, Intel Xeon).", "a molecule's r²SCAN+rVV10 relaxation in VASP, and its single points in the other functionals, 2 runs (3 to 4 atoms): 344 to 457 s each on 16 vCPUs (AMD EPYC, Intel Xeon)."]}